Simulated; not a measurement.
{"formula": "ZrTiSnO6", "space_group": "P4_2nm", "property": "Bader charges", "method": {"name": "r²SCAN, with Bader's analysis of the density", "program": "our DFT code", "known_error": "In our tests on over 100 crystals, our DFT code's and VASP's mean charges of an element differed by 0.01 e in the median, and by about 0.3 e at most, in perchlorates, where our DFT code's match a calculation with all the electrons."}, "notes": ["A Bader charge is not an oxidation state: in a salt it's usually smaller, and in an alloy it also counts how the atoms share the space.", "Our own script averages the atoms' charges, and gives any maximum of the density on a bond between two like atoms of a non-metal or metalloid to those atoms.", "The values leave out spin–orbit coupling.", "The remaining notes are on the crystal's structure and ground state.", "The gap in r²SCAN is typically 20 to 30% too narrow, by our tests."], "values": {"mean_charges_e": {"Zr": 2.72, "Ti": 2.4, "Sn": 2.61, "O": -1.29}, "mean_basin_volumes_Å3": {"Zr": 10.0, "Ti": 6.9, "Sn": 9.9, "O": 13.2}}, "structure": {"cell": {"a": 4.747, "c": 9.418}, "sites": [["Zr", "2a", 0, 0, 0], ["Ti", "2a", 0, 0, 0.3313], ["Sn", "2a", 0, 0, 0.6669], ["O", "4c", 0.1888, 0.1888, 0.4948], ["O", "4c", 0.1922, 0.1922, 0.1763], ["O", "4c", 0.2048, 0.2048, 0.8312]], "relaxed_in": "r²SCAN", "starting_structure": "a calculated one from the Alexandria database"}, "ground_state": {"method": "r²SCAN", "program": "our DFT code", "energy_above_hull_meV_per_atom": 62, "magnetic_order": "none"}, "run_times": {"this_property": ["Our DFT code, r²SCAN single point with Bader charges (18 atoms, 192 k-points): 30 s on 4 vCPUs (AMD EPYC)."]}}